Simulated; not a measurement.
{"formula": "Ag2ZnP2O7", "space_group": "P4_2/mnm", "property": "spin–orbit splittings at the band edges", "method": {"name": "r²SCAN with spin–orbit coupling", "program": "dft", "known_error": "In our tests on 11 semiconductors with no atom heavier than tellurium, r²SCAN's split-off energies were typically 5% under the measured ones (in Carrier and Wei, arXiv:cond-mat/0403409), while its gaps are usually too narrow, and its spin splittings have had only one test against measurement (Sakano et al., arXiv:1205.3005)."}, "notes": ["The bands, and so the gap, were made self-consistent with spin–orbit coupling, with no atom moved.", "The crystal has an inversion, which with time reversal keeps every level twofold, so no band's spins are split.", "The remaining notes are on the crystal's structure and ground state.", "r²SCAN puts Cu's and Ag's filled d levels too high, so such a compound's gap is typically 0.8 to 1.5 eV too narrow, and can close."], "structure": {"cell": {"a": 7.774, "c": 10.394}, "sites": [["Ag", "4f", 0.1375, 0.1375, 0], ["Ag", "4g", 0.3, 0.7, 0], ["Zn", "4d", 0, 0.5, 0.25], ["P", "8j", 0.362, 0.362, 0.2087], ["O", "4e", 0, 0, 0.3464], ["O", "8j", 0.3653, 0.3653, 0.3537], ["O", "16k", 0.0803, 0.6927, 0.3524]], "relaxed_in": "r²SCAN", "starting_structure": "a measured one from the Crystallography Open Database"}, "values": {"r²SCAN_gap_without_the_coupling_eV": 2.62, "r²SCAN_gap_with_the_coupling_eV": 2.52, "valence_top_at": "R", "conduction_bottom_at": "Γ", "valence_spin_splitting_meV": 0, "valence_spin_splitting_coefficient_α_eV_Å": 0, "conduction_spin_splitting_meV": 0, "conduction_spin_splitting_coefficient_α_eV_Å": 0}, "ground_state": {"method": "r²SCAN", "program": "dft", "energy_above_hull_meV_per_atom": 18, "magnetic_order": "none"}, "notes_on_the_results": {"notes": ["Without the coupling, neither edge is a threefold level that lies clear of the other bands, so no split-off energy is given."]}, "run_times": {"this_property": ["r²SCAN+SOC single point with band energies (48 atoms, 3×3×3 k-mesh, with a search for the band edges over many further k-points): 54 s on 16 vCPUs (AMD EPYC)."]}}